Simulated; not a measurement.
{"material": "amorphous Cu₅₈Si₂₈P₁₄", "family": "amorphous metals", "design": {"base": "Cu", "second": "P", "second_percent": 14, "third": "Si", "third_percent": 28, "fourth": null, "fourth_percent": 0}, "nominal_atomic_percent": {"Cu": 58.0, "P": 14.0, "Si": 28.0}, "method": "The learned potential PET-MAD-S 1.6 cooled 6 melts of about 100 atoms (starting temperature 1100 to 1200 K) at 12 to 13 K/ps, with its pressure corrected to DFT's, to 45% of their starting temperature, and then to 300 K in a few ps. r²SCAN then relaxed each glass's atoms and volume at 0 K. So fast a quench leaves more disorder than a real glass has, and the composition may really crystallise or unmix. VASP then calculated the cells in r²SCAN at one k-point, without spin. A cell counts as relaxed if no force is over 0.15 eV/Å. A learned potential proposes how the ions follow a strain, and directions in which it slides are pinned. That can leave one cell's modulus a fifth too high. The moduli are Voigt's averages, an upper bound. Neighbours are counted within the mean of their solid-angle shells (but within 0.4 Å of the sum of their covalent radii for a pair of B or P with B, Si, P or Ge), and their means are over the atoms. The mean bond length is over all those pairs. The check against measurements used each kind of bond's median instead, and not this mean. The formation energy is from the elements' crystals and molecules, whose runs had their own cutoff and k-meshes, with no correction.", "check_against_measurements": {"summary": "Against measurements on amorphous metals, this method's mean error, and its root-mean-square error in a change, were: density 3% high and 9% (31 cases); Young's modulus 9% low and 17% (58 cases, and 2 with no value). Over amorphous materials of all sorts, they were 1% high and 2% for 50 bond lengths, and 1% high and 13% for 53 coordination numbers. No formation energy or thermal conductivity was compared. Magnetisations were compared almost only for alloys rich in Fe, Co and Ni. The spins start parallel, so a dilute alloy can keep a moment here and really be no ferromagnet, as Co₄₅Y₅₅ did, with 0.12 T.", "properties": {"density": {"bar": "missed, with an error in a change of 9%, against a bar of 5.5% and 80% for predicting no change", "least_change_taken_as_resolved": "10%"}, "Young's modulus": {"bar": "missed, with an error in a change of 17% (20% among films), against a bar of 11% and 81% for predicting no change", "least_change_taken_as_resolved": "22%"}}}, "density_g_per_cm3": {"mean": 5.802, "standard_error": 0.068, "cells": 6}, "youngs_modulus_gpa": null, "mean_coordination": {"mean": 9.43, "standard_error": 0.081, "cells": 6}, "mean_bond_length_angstrom": {"mean": 2.574, "standard_error": 0.003, "cells": 6}, "formation_energy_ev_per_atom": {"mean": 0.076, "standard_error": 0.004, "cells": 6}, "reuss_lower_bound_on_youngs_modulus_gpa": null, "neighbours": {"Cu": {"Cu": {"number": 5.816, "median_distance_angstrom": 2.599}, "P": {"number": 1.316, "median_distance_angstrom": 2.38}, "Si": {"number": 3.138, "median_distance_angstrom": 2.462}}, "P": {"Cu": {"number": 5.452, "median_distance_angstrom": 2.38}, "P": {"number": 0.167, "median_distance_angstrom": 2.171}, "Si": {"number": 1.274, "median_distance_angstrom": 2.28}}, "Si": {"Cu": {"number": 6.5, "median_distance_angstrom": 2.462}, "P": {"number": 0.637, "median_distance_angstrom": 2.28}, "Si": {"number": 1.821, "median_distance_angstrom": 2.562}}}, "notes_on_the_results": {"why_null": "Values of youngs_modulus_gpa and reuss_lower_bound_on_youngs_modulus_gpa that aren't known to be sound are left out.", "remarks": ["Cell 3 gave no elastic constants. They came out unstable, which this method's noise can cause."]}, "run_times": ["melt and quench on the learned potential PET-MAD-S 1.6, 6 runs (100 atoms): 6,979 to 8,510 s each on 4 vCPUs (AMD EPYC).", "r²SCAN relaxation in VASP, 6 runs (100 atoms): 983 to 3,368 s each on 16 vCPUs (AMD EPYC, Intel Xeon).", "r²SCAN elastic constants in VASP, 5 runs (100 atoms): 1,424 to 2,049 s each on 16 vCPUs (AMD EPYC, Intel Xeon).", "r²SCAN elastic constants in VASP, with no result: 1,378 s on 16 vCPUs (AMD EPYC)."]}